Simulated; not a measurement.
{"material": "amorphous SiO₂/largely crystalline HfO₂ with an oxide layer of 75% C and 25% Dy", "family": "dipole layers between amorphous silica and largely crystalline hafnia", "design": {"dopant": "Dy", "codopant": "C", "share": 75}, "added_cations_1e14_per_cm2": {"C": 5.44, "Dy": 1.81}, "method": "Learned potentials made this structure. NEP89 quenched the two films, and PET-MAD relaxed them, and then, with every mass set to 25 u, melted the middle of the stack at 5000 K, held it at 3200 K for 4.5 ps, cooled it to 1400 K in 9 ps and then to 100 K, and relaxed it. r²SCAN in our DFT code at 500 eV (PAW, Γ point, dipole correction) then relaxed it for up to 12 steps, towards 0.12 eV/Å. Atoms tagged 0 stayed where the potentials put them, and those tagged 2 moved as one body. The undoped stacks' and crystalline oxides' values were calculated beforehand in our DFT code, with the same PAW files. A threshold shift is the vacuum step of a blank, which is the same stack with a layer of HfO₂, less this stack's. The learned potential is poor for open 4f shells, so it melted Y in place of Dy, and only the DFT relaxation tells the two apart. There Dy is trivalent, with its 4f electrons held in the core, so their levels are left out of the gap. In trials with C alone, no chain of bonds joined the silica to the hafnia in 12 of 16 cells. The shift of such a cell is that of two separate faces with the oxide between them, and not of a bonded gate stack. About half of the carbon was free CO₂.", "check_against_measurements": "This method missed its check: for six elements, differences between mean shifts were 0.32 V off, where 0.25 was allowed and predicting no change gives 0.44. That supports a large change's direction, and not its size. The other quantities are unchecked. No measured shift was compared for C. Measured with Dy alone, in other stacks: about −0.25 V from a 1 nm cap, of which an unknown share reached the interface (Van Elshocht et al., Journal of Vacuum Science and Technology B 27, 209, 2009).", "limits": "There is no silicon channel, gate metal or fixed charge, and the layer was put at the interface by hand. The potentials have no explicit long-range electrostatics. PET-MAD's energies favour large dipoles more than r²SCAN's do, so it probably exaggerates differences between layers. The slab's free faces can set its gap. The melt's height is fixed by an assumed volume for each oxide, which the added thickness mostly repeats.", "note": "This is one small glass. Its step scatters from glass to glass by 0.6 to 1.2 V, depending on the layer, so only the mean of many is a prediction. A state's shares are as our DFT code divides it among the atoms, and another division would give other shares.", "caution": "Some of these results are doubtful; see the notes after them.", "zero_of_the_shifts": "The blank only adds HfO₂ to HfO₂, which should shift nothing, yet its vacuum step lies 0.26 ± 0.05 V from that of the stack with no layer, for an unknown cause. So the zero of these shifts is unsure by about that much, and those from the blank were mostly more negative than the measured ones.", "r2SCAN": {"vacuum_step_hafnia_less_silica_eV": 0.184, "slab_gap_eV": 3.818, "highest_filled_state_shares": {"O": 0.95, "Si": 0.0, "Hf": 0.05, "C": 0.0, "Dy": 0.0}, "lowest_empty_state_shares": {"O": 0.58, "Si": 0.28, "Hf": 0.03, "C": 0.03, "Dy": 0.08}, "threshold_shift_V": -0.638, "largest_force_left_eV_per_angstrom": 0.433, "dopants": {"C": {"effective_coordination_number": 2.28, "oxygen_bond_angstrom": 1.199, "share_of_its_oxygens_on_Si": 0.07, "share_of_its_oxygens_on_Hf": 0.29}, "Dy": {"effective_coordination_number": 4.64, "oxygen_bond_angstrom": 2.245, "share_of_its_oxygens_on_Si": 0.64, "share_of_its_oxygens_on_Hf": 0.55}}, "Si_O_Si_bridges": 44, "oxygens_on_one_Si": 7, "O_O_bonds": 0}, "structure_from_the_learned_potentials": {"cell_angstrom": [10.5, 10.5, 30.0], "elements": "O O Si Si Si O O O Si O O Si O O Si O Si O Si Si O O O O O Si O Si O O O O Si O Si Si O O Si O O O O Si O O O O O O Si O O Si O O O O O O Si O Si O Si Si O O O Si Si O O O O O O O Hf O O Hf O Hf O Hf Hf O Hf O Hf Hf O O Hf O O O Hf O O O O O O Hf O O Hf O O Hf O O Hf O Hf O Hf O Hf Hf Hf O Hf O Hf O O O Hf O O O O O O O O O Hf O O Hf O C O O O Dy C O O O Dy O O O O C C O O O C C O", "tags": "11100011100110011011101000011110000000100010011110101111001111101011100022111121112122111221121122212221122111211111211112212211121212112211111211111111111111111111111", "positions_angstrom": [[4.774, 9.508, 10.598], [9.721, 0.729, 10.31], [0.742, 6.521, 11.102], [5.177, 0.056, 6.767], [10.236, 8.836, 7.153], [8.065, 0.122, 8.466], [7.337, 6.581, 16.003], [1.855, 10.274, 10.432], [6.915, 0.733, 12.287], [1.141, 4.42, 7.547], [4.697, 5.555, 5.586], [10.284, 2.204, 10.706], [8.391, 0.081, 12.48], [2.021, 5.082, 5.182], [1.091, 3.98, 5.98], [1.55, 7.842, 11.576], [4.637, 9.294, 12.19], [6.965, 6.523, 6.73], [9.053, 10.009, 9.544], [4.832, 4.762, 9.413], [1.215, 6.132, 9.598], [5.476, 10.496, 8.33], [7.992, 6.747, 9.108], [4.266, 1.364, 6.368], [8.49, 2.088, 6.737], [3.159, 6.142, 5.712], [2.283, 10.496, 5.396], [5.164, 0.4, 9.85], [3.239, 4.588, 9.127], [1.268, 2.308, 10.035], [4.93, 6.222, 10.238], [9.384, 10.019, 6.357], [2.674, 8.983, 5.91], [4.204, 9.258, 6.488], [2.622, 1.268, 6.38], [8.585, 3.684, 6.394], [8.774, 4.814, 7.574], [2.877, 6.382, 7.3], [2.282, 1.116, 9.569], [6.706, 0.15, 6.161], [2.934, 7.616, 5.028], [1.292, 8.655, 6.742], [0.474, 9.964, 12.76], [8.154, 0.487, 6.888], [1.854, 2.555, 5.802], [8.211, 8.959, 10.467], [5.696, 3.775, 10.327], [5.749, 10.259, 12.911], [4.674, 0.96, 15.313], [9.471, 7.399, 6.96], [0.09, 4.537, 13.508], [7.084, 4.106, 5.803], [7.186, 6.604, 11.535], [9.848, 0.621, 13.036], [6.441, 0.985, 10.724], [4.954, 7.739, 12.484], [10.009, 3.853, 5.547], [5.543, 4.683, 7.95], [3.124, 9.638, 12.664], [9.678, 6.885, 11.111], [8.265, 7.353, 10.552], [10.236, 8.978, 16.191], [1.722, 9.446, 11.834], [2.164, 1.002, 7.94], [5.541, 6.469, 11.705], [2.068, 5.464, 8.363], [9.218, 3.361, 10.488], [3.857, 1.378, 9.916], [9.114, 2.951, 16.594], [8.352, 6.4, 7.592], [6.032, 5.204, 6.476], [10.206, 9.215, 8.734], [9.427, 3.387, 23.327], [1.921, 10.248, 22.708], [2.353, 3.355, 19.115], [6.569, 3.013, 15.803], [10.167, 10.328, 19.366], [9.005, 4.194, 13.516], [3.364, 8.648, 23.157], [0.783, 4.336, 14.874], [4.871, 3.79, 20.198], [3.759, 1.851, 19.497], [10.005, 8.731, 24.972], [5.917, 3.792, 21.944], [1.952, 1.653, 24.633], [3.132, 1.611, 22.97], [9.086, 8.646, 19.742], [5.095, 5.802, 22.06], [8.306, 2.676, 14.843], [4.181, 3.43, 23.123], [8.738, 1.468, 23.122], [0.573, 0.18, 21.053], [0.226, 8.622, 21.068], [6.862, 4.804, 23.867], [5.98, 10.478, 22.012], [2.115, 1.704, 21.053], [9.818, 7.081, 23.086], [7.264, 7.794, 24.898], [5.989, 6.668, 23.946], [3.174, 10.498, 19.012], [9.932, 10.223, 22.832], [1.556, 3.603, 22.833], [2.033, 8.699, 24.787], [6.924, 1.995, 22.275], [5.099, 2.266, 17.921], [0.678, 6.974, 24.547], [1.775, 6.863, 22.848], [10.033, 1.876, 21.424], [6.208, 7.454, 20.906], [2.436, 5.107, 21.043], [1.944, 5.078, 24.856], [7.168, 2.62, 17.719], [1.27, 7.747, 14.964], [7.682, 6.987, 19.675], [8.808, 5.236, 19.725], [5.369, 9.272, 20.31], [8.771, 5.291, 23.088], [10.266, 5.187, 21.367], [0.94, 3.486, 20.762], [10.318, 3.92, 19.095], [1.123, 6.867, 20.778], [3.075, 5.224, 23.148], [0.564, 3.436, 24.527], [3.561, 8.207, 17.026], [8.434, 8.591, 23.493], [9.947, 1.471, 24.815], [3.664, 8.596, 19.398], [7.718, 4.572, 21.323], [7.549, 0.627, 16.81], [7.431, 10.384, 23.491], [3.699, 5.217, 19.299], [9.968, 5.262, 24.868], [4.444, 4.016, 14.318], [5.448, 8.439, 22.71], [7.484, 6.926, 22.51], [2.936, 8.327, 21.204], [3.993, 6.814, 24.208], [4.359, 0.072, 23.395], [3.932, 4.844, 17.35], [10.109, 6.87, 19.357], [4.281, 3.257, 16.254], [7.78, 9.128, 21.28], [4.908, 6.856, 19.432], [0.739, 10.321, 24.421], [5.604, 5.185, 12.779], [7.673, 0.116, 17.98], [5.654, 9.399, 15.689], [9.504, 1.108, 14.523], [2.356, 6.906, 19.138], [0.755, 3.523, 17.068], [5.183, 10.436, 15.51], [2.519, 2.539, 16.419], [7.082, 2.204, 12.985], [10.453, 2.011, 12.343], [7.412, 3.888, 11.528], [4.164, 6.875, 15.234], [9.472, 5.99, 16.68], [7.886, 9.384, 18.169], [7.526, 4.322, 18.521], [0.503, 8.369, 15.579], [4.348, 4.636, 13.221], [0.715, 5.311, 12.258], [4.652, 1.363, 21.23], [3.396, 4.829, 12.505], [3.866, 7.511, 16.137], [8.394, 6.29, 16.358], [7.525, 0.958, 18.974]]}, "structure_after_r2SCAN": {"cell_angstrom": [10.5, 10.5, 30.0], "elements": "O O Si Si Si O O O Si O O Si O O Si O Si O Si Si O O O O O Si O Si O O O O Si O Si Si O O Si O O O O Si O O O O O O Si O O Si O O O O O O Si O Si O Si Si O O O Si Si O O O O O O O Hf O O Hf O Hf O Hf Hf O Hf O Hf Hf O O Hf O O O Hf O O O O O O Hf O O Hf O O Hf O O Hf O Hf O Hf O Hf Hf Hf O Hf O Hf O O O Hf O O O O O O O O O Hf O O Hf O C O O O Dy C O O O Dy O O O O C C O O O C C O", "tags": "11100011100110011011101000011110000000100010011110101111001111101011100022111121112122111221121122212221122111211111211112212211121212112211111211111111111111111111111", "positions_angstrom": [[4.758, 9.641, 10.594], [9.766, 0.78, 10.236], [0.783, 6.624, 11.057], [5.177, 0.056, 6.767], [10.236, 8.836, 7.153], [8.065, 0.122, 8.466], [6.751, 7.17, 15.774], [1.917, 10.386, 10.454], [6.955, 0.85, 12.25], [1.141, 4.42, 7.547], [4.697, 5.555, 5.586], [10.302, 2.268, 10.632], [8.439, 0.219, 12.458], [2.021, 5.082, 5.182], [1.091, 3.98, 5.98], [1.581, 7.952, 11.515], [4.684, 9.41, 12.184], [6.965, 6.523, 6.73], [9.073, 10.041, 9.54], [4.852, 4.84, 9.415], [1.222, 6.202, 9.551], [5.476, 10.496, 8.33], [8.026, 6.792, 9.095], [4.266, 1.364, 6.368], [8.49, 2.088, 6.737], [3.159, 6.142, 5.712], [2.283, 10.496, 5.396], [5.184, 0.501, 9.828], [3.251, 4.64, 9.157], [1.286, 2.396, 9.96], [5.02, 6.352, 10.114], [9.384, 10.019, 6.357], [2.674, 8.983, 5.91], [4.204, 9.258, 6.488], [2.622, 1.268, 6.38], [8.585, 3.684, 6.394], [8.774, 4.814, 7.574], [2.877, 6.382, 7.3], [2.316, 1.201, 9.557], [6.706, 0.15, 6.161], [2.934, 7.616, 5.028], [1.292, 8.655, 6.742], [0.513, 10.051, 12.75], [8.154, 0.487, 6.888], [1.854, 2.555, 5.802], [8.223, 9.015, 10.482], [5.723, 3.91, 10.378], [5.782, 10.399, 12.888], [4.764, 1.495, 15.102], [9.471, 7.399, 6.96], [0.09, 4.751, 13.475], [7.084, 4.106, 5.803], [7.216, 6.64, 11.49], [9.915, 0.743, 13.006], [6.477, 1.076, 10.683], [5.106, 7.884, 12.417], [10.009, 3.853, 5.547], [5.543, 4.683, 7.95], [3.166, 9.693, 12.69], [9.715, 6.972, 11.088], [8.293, 7.406, 10.539], [10.472, 9.442, 16.312], [1.77, 9.538, 11.839], [2.164, 1.002, 7.94], [5.541, 6.565, 11.631], [2.068, 5.464, 8.363], [9.209, 3.399, 10.418], [3.896, 1.508, 9.851], [9.153, 3.43, 16.448], [8.352, 6.4, 7.592], [6.032, 5.204, 6.476], [10.206, 9.215, 8.734], [9.567, 4.197, 22.984], [2.062, 11.058, 22.366], [2.385, 4.134, 18.825], [6.606, 3.732, 15.614], [10.29, 11.167, 19.022], [9.066, 4.273, 13.442], [3.504, 9.458, 22.814], [0.845, 4.704, 14.82], [4.976, 4.597, 19.88], [3.794, 2.586, 19.189], [10.146, 9.542, 24.629], [6.054, 4.605, 21.604], [2.092, 2.463, 24.29], [3.273, 2.422, 22.628], [9.231, 9.452, 19.371], [5.237, 6.614, 21.73], [8.265, 2.741, 14.866], [4.321, 4.24, 22.78], [8.879, 2.279, 22.78], [0.711, 0.975, 20.716], [0.34, 9.424, 20.703], [7.003, 5.614, 23.525], [6.12, 11.27, 21.668], [2.233, 2.517, 20.741], [9.958, 7.892, 22.743], [7.405, 8.605, 24.555], [6.129, 7.478, 23.604], [3.191, 11.24, 18.743], [10.072, 11.033, 22.489], [1.697, 4.414, 22.491], [2.173, 9.51, 24.444], [7.064, 2.798, 21.891], [5.242, 2.933, 17.731], [0.818, 7.784, 24.204], [1.916, 7.673, 22.505], [10.167, 2.678, 21.085], [6.33, 8.242, 20.556], [2.562, 5.916, 20.708], [2.085, 5.889, 24.513], [7.241, 3.483, 17.541], [1.144, 7.923, 14.997], [7.81, 7.832, 19.308], [8.922, 6.065, 19.357], [5.494, 10.046, 19.94], [8.912, 6.101, 22.745], [10.386, 6.016, 21.016], [1.024, 4.291, 20.464], [10.345, 4.641, 18.799], [1.248, 7.663, 20.445], [3.216, 6.034, 22.805], [0.704, 4.246, 24.185], [3.482, 8.854, 16.66], [8.575, 9.401, 23.15], [10.088, 2.281, 24.472], [3.776, 9.35, 19.062], [7.841, 5.398, 20.956], [7.523, 1.354, 16.322], [7.572, 11.195, 23.148], [3.79, 5.977, 18.958], [10.108, 6.072, 24.525], [4.159, 4.25, 14.035], [5.589, 9.249, 22.367], [7.622, 7.748, 22.16], [3.068, 9.11, 20.864], [4.134, 7.625, 23.866], [4.5, 0.882, 23.052], [4.033, 5.468, 17.029], [10.246, 7.668, 18.984], [4.367, 3.811, 16.06], [7.913, 9.963, 20.896], [5.019, 7.605, 19.098], [0.88, 11.131, 24.078], [5.683, 5.306, 12.76], [7.811, 0.84, 17.494], [5.659, 9.933, 15.693], [9.631, 1.295, 14.476], [2.467, 7.683, 18.803], [0.841, 3.918, 16.953], [5.226, 10.969, 15.412], [2.69, 2.968, 16.44], [7.101, 2.316, 12.955], [10.522, 2.072, 12.245], [7.483, 4.013, 11.554], [3.974, 7.404, 14.919], [9.008, 6.77, 16.151], [8.095, 10.131, 17.65], [7.555, 5.261, 18.138], [0.556, 8.68, 15.663], [4.363, 5.007, 13.062], [0.765, 5.405, 12.183], [4.768, 2.125, 20.869], [3.56, 5.572, 12.318], [3.74, 8.094, 15.806], [7.871, 6.965, 15.98], [7.73, 1.665, 18.484]]}, "notes_on_the_results": {"known_limit": "Where our DFT code holds a lanthanide's 4f shell in the core, it uses pslibrary's PAW files with an added f projector. That projector was set by agreement with VASP, so a repeat in VASP isn't wholly independent. "}, "run_times": ["melt and quench of 2 cells with the learned potential PET-MAD, 64 runs (167 atoms): 2,157 to 5,094 s each on 4 vCPUs (AMD EPYC, Intel Xeon).", "r²SCAN relaxation in our DFT code, 122 runs (167 atoms): 182 to 1,385 s each on 16 vCPUs (AMD EPYC, Intel Xeon).", "HSE06 single point in our DFT code, 4 runs (167 atoms): 470 to 719 s each on 16 vCPUs (AMD EPYC).", "r²SCAN relaxation in our DFT code (167 atoms): 643 s on 16 vCPUs (AMD EPYC)."]}